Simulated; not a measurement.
{"formula": "CoSbS", "space_group": "P2_13", "property": "phonon spectrum", "method": {"name": "harmonic phonons by finite displacements in r²SCAN", "program": "The DFT code for the forces and phonopy 4.13 for the interpolation, with our own scripts for the force constants and sums", "known_error": "In our tests of r²SCAN on insulators without moments, the highest optical frequency at Γ, without any longitudinal shift, was typically 1.3% from the measured one (91 crystals) and the entropy at 298 K 1.2% (62), with nine in ten within about 6 and 4%, but one soft polar mode was 30% too low."}, "notes": ["The force constants are from frozen waves at 4 distinct wavevectors, on a superlattice that is at least 11 Å across.", "The LO–TO splitting is from Born charges and ε∞ found by perturbation theory with r²SCAN.", "The optical frequencies at Γ are without the shift of the longitudinal modes.", "The sums over the modes are given whether or not the crystal survives to each temperature, and leave out anharmonicity and thermal expansion.", "An instability between the calculated wavevectors could be missed, as could a weak one to a uniform strain.", "The Debye temperature is that of a Debye spectrum with the same mean frequency, and can lie far from the usual one, which rests on the sound waves.", "The dispersion's lines are in the reciprocal axes of the conventional cell, and run from Γ up to the wave that doubles the primitive cell. A point with * is interpolated, which is least sure for the lowest branches, and can make a real mode imaginary. At ζ = 0 the longitudinal modes have their shift for that direction.", "The values leave out spin–orbit coupling.", "The remaining notes are on the crystal's structure and ground state.", "A real form can lie above another if it is made at high pressure or temperature. DFT can also misrank two forms, as r²SCAN puts rutile above anatase, and hcp Co above bcc."], "caution": "The crystal's structure or ground state is in some doubt; see the notes after the results.", "structure": {"cell": {"a": 5.832}, "sites": [["Co", "4a", 0.017, 0.017, 0.017], ["Sb", "4a", 0.3734, 0.3734, 0.3734], ["S", "4a", 0.6216, 0.6216, 0.6216]], "relaxed_in": "r²SCAN", "starting_structure": "a calculated one from the Materials Project"}, "values": {"has_imaginary_modes": false, "highest_frequency_cm-1": 355, "optical_frequencies_at_gamma_cm-1": [119, 128, 128, 128, 133, 133, 165, 165, 165, 219, 219, 219, 230, 231, 231, 231, 231, 231, 256, 256, 256, 287, 287, 297, 297, 297, 313, 313, 313, 332, 354, 354, 354], "highest_longitudinal_frequency_at_gamma_cm-1": 355, "frequencies_at_zone_boundary_cm-1": {"X": [85, 85, 88, 88, 137, 137, 141, 141, 146, 146, 155, 155, 214, 214, 216, 216, 228, 228, 247, 247, 252, 252, 262, 262, 285, 285, 288, 288, 301, 301, 318, 318, 344, 344, 354, 354], "M": [110, 110, 114, 114, 128, 128, 133, 133, 147, 147, 159, 159, 212, 212, 218, 218, 232, 232, 237, 237, 256, 256, 261, 261, 286, 286, 289, 289, 303, 303, 316, 316, 347, 347, 354, 354], "R": [126, 126, 126, 126, 126, 126, 126, 126, 151, 151, 151, 151, 219, 219, 219, 219, 236, 236, 236, 236, 248, 248, 248, 248, 294, 294, 294, 294, 310, 310, 310, 310, 353, 353, 353, 353]}, "dispersion_cm-1": {"(ζ, 0, 0)": {"ζ = 0": [0, 0, 0, 119, 128, 128, 128, 133, 133, 165, 165, 165, 219, 219, 230, 230, 231, 231, 231, 231, 239, 256, 256, 257, 287, 287, 297, 297, 297, 313, 313, 323, 332, 354, 354, 355], "ζ = 1/4*": [47, 47, 82, 114, 115, 131, 132, 141, 142, 154, 159, 164, 215, 218, 219, 225, 228, 231, 237, 242, 246, 256, 258, 259, 284, 288, 292, 294, 297, 308, 316, 321, 336, 350, 354, 355], "ζ = 1/2": [85, 85, 88, 88, 137, 137, 141, 141, 146, 146, 155, 155, 214, 214, 216, 216, 228, 228, 247, 247, 252, 252, 262, 262, 285, 285, 288, 288, 301, 301, 318, 318, 344, 344, 354, 354]}, "(ζ, ζ, 0)": {"ζ = 0": [0, 0, 0, 119, 128, 128, 128, 133, 133, 165, 165, 165, 219, 219, 230, 230, 231, 231, 231, 231, 239, 256, 256, 257, 287, 287, 297, 297, 297, 313, 313, 323, 332, 354, 354, 355], "ζ = 1/4*": [66, 74, 104, 116, 120, 124, 136, 139, 147, 150, 154, 160, 213, 217, 218, 223, 226, 232, 235, 247, 249, 256, 260, 263, 282, 285, 292, 294, 297, 305, 316, 320, 339, 349, 354, 355], "ζ = 1/2": [110, 110, 114, 114, 128, 128, 133, 133, 147, 147, 159, 159, 212, 212, 218, 218, 232, 232, 237, 237, 256, 256, 261, 261, 286, 286, 289, 289, 303, 303, 316, 316, 347, 347, 354, 354]}, "(ζ, ζ, ζ)": {"ζ = 0": [0, 0, 0, 119, 128, 128, 128, 133, 133, 165, 165, 165, 219, 219, 230, 230, 231, 231, 231, 231, 239, 256, 256, 257, 287, 287, 297, 297, 297, 313, 313, 323, 332, 354, 354, 355], "ζ = 1/4*": [84, 84, 116, 119, 124, 125, 136, 138, 145, 150, 151, 161, 213, 216, 219, 222, 222, 229, 242, 244, 249, 256, 260, 263, 282, 286, 293, 294, 299, 305, 315, 318, 342, 349, 354, 355], "ζ = 1/2": [126, 126, 126, 126, 126, 126, 126, 126, 151, 151, 151, 151, 219, 219, 219, 219, 236, 236, 236, 236, 248, 248, 248, 248, 294, 294, 294, 294, 310, 310, 310, 310, 353, 353, 353, 353]}}, "density_of_states": {"bin_width_cm-1": 20, "percent_of_modes": [0, 0, 1, 1, 3, 7, 10, 11, 1, 0, 9, 9, 12, 3, 13, 9, 1, 10]}, "mean_frequency_cm-1": 227, "mean_frequency_by_element_cm-1": {"Co": 236, "Sb": 154, "S": 289}, "debye_temperature_of_the_mean_frequency_K": 435, "widest_gap_cm-1": 44, "branch_groups": [{"branches": 12, "range_cm-1": [0, 166], "kinetic_energy_percent": {"Sb": 79, "Co": 15}}, {"branches": 12, "range_cm-1": [210, 265], "kinetic_energy_percent": {"Co": 64, "S": 19, "Sb": 17}}, {"branches": 8, "range_cm-1": [282, 323], "kinetic_energy_percent": {"S": 70, "Co": 28}}, {"branches": 4, "range_cm-1": [332, 355], "kinetic_energy_percent": {"S": 85}}], "zero_point_energy_meV_per_atom": 42.1, "vibrational_free_energy_meV_per_atom": {"50 K": 42, "100 K": 40, "200 K": 27, "298 K": 5, "600 K": -105, "1000 K": -309}, "vibrational_entropy_J_per_K_mol_atoms": {"50 K": 1.4, "100 K": 6.4, "200 K": 17.5, "298 K": 26.0, "600 K": 42.5, "1000 K": 55.0}, "isochoric_heat_capacity_J_per_K_mol_atoms": {"50 K": 3.7, "100 K": 11.6, "200 K": 19.8, "298 K": 22.4, "600 K": 24.3, "1000 K": 24.7}, "isochoric_specific_heat_at_298_K_J_per_g_K": 0.316, "mean_on_site_force_constant_N_per_m": {"Co": 205, "Sb": 195, "S": 165}, "rms_displacement_along_one_axis_at_298_K_Å": {"Co": 0.06, "Sb": 0.062, "S": 0.066}, "rms_displacement_along_one_axis_at_0_K_Å": {"Co": 0.037, "Sb": 0.032, "S": 0.045}}, "measured": ["Measured on CoSbS (orthorhombic Pbca): Debye temperature 426 K (single crystal, calorimetric, heat capacity)."], "ground_state": {"method": "r²SCAN", "program": "dft", "energy_above_hull_meV_per_atom": 21, "magnetic_order": "none"}, "notes_on_the_results": {"notes": ["The zone's boundary is listed only where a wave doubles the cell. The softest mode there has 67% of its kinetic energy on Sb and 23% on Co, and moves the atoms mostly across the wavevector. Sb moves furthest.", "The remaining notes are on the crystal's structure and ground state.", "The crystal lies 21 meV per atom above another structure of this formula, a measured one (COD 9004094) in space group Pbca.", "Without spin–orbit coupling, a narrow gap in r²SCAN of a compound of Sb, Te, Hg or Tl can be too wide as well as too narrow."]}, "run_times": {"this_property": ["r²SCAN single point (12 atoms, 256 k-points): 19 s on 4 vCPUs (AMD EPYC).", "r²SCAN single point, 27 runs: from 19 s (12 atoms, 256 k-points) to 55 s (24 atoms, 128 k-points) on 16 vCPUs (AMD EPYC), summing to 17 min.", "r²SCAN DFPT permittivity and Born charges with their ground state (12 atoms, 108 k-points, further k-points of its own for the field's response): 21 s on 16 vCPUs (AMD EPYC).", "phonopy, phonon spectrum and thermal properties from given force constants (12 atoms): 2 s on 4 vCPUs (AMD EPYC).", "phonopy, phonon density of states from given force constants (12 atoms): 2 s on 4 vCPUs (AMD EPYC).", "phonopy, phonon dispersion from given force constants (12 atoms): 2 s on 4 vCPUs (AMD EPYC).", "Together these used 4.5 vCPU-hours."]}}